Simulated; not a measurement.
{"formula": "Ni2Sc2O7", "space_group": "Fd-3m", "property": "Seebeck coefficient against doping and temperature", "of": {"carriers": "electrons"}, "method": {"name": "Boltzmann equation at a constant relaxation time, on HSE06's bands with spin–orbit coupling, as our own script fitted them to its levels and r²SCAN's", "program": "The DFT code and BoltzTraP2 26.3.1", "known_error": "In our only tests with gaps over 1 eV in r²SCAN, on three oxides and TiCoSb, whose gaps reach 2.2 eV, it fell short of all 14 measured coefficients, typically by a third."}, "notes": ["BoltzTraP2 interpolated the bands from 67 k-points that symmetry leaves distinct, and misses further points near the edges by about 1 meV.", "Each mass is that of one parabolic band with as many electrons and the same conductivity or Seebeck coefficient.", "While one sign of carrier conducts, the coefficient depends on how the relaxation time changes with energy, and not on its length. The second set of values has scattering in proportion to the density of states, which in doped crystals missed measurements by more, nearly always falling short, and sometimes had the wrong sign.", "The highest power factor is sought among the dopings of 10¹⁷ to 10²¹ per cm³ that give the coefficient the carriers' own sign, and leave the Fermi level within 0.5 eV of the gap.", "Doping only moves the Fermi level in the static crystal's bands, which is crude at 10²¹ per cm³. Phonon drag and polarons are left out, and whether the crystal can be so doped or so heated isn't calculated.", "The remaining notes are on the crystal's structure and ground state.", "In a compound of low-spin Fe, Co or Ni without moments, the gap in r²SCAN+U can be too wide as well as too narrow."], "structure": {"origin_choice": 2, "cell": {"a": 9.452}, "sites": [["Ni", "16c", 0, 0, 0], ["Sc", "16d", 0.5, 0.5, 0.5], ["O", "8b", 0.375, 0.375, 0.375], ["O", "48f", 0.3351, 0.125, 0.125]], "relaxed_in": "r²SCAN+U (U = 2.4 eV on Ni)", "starting_structure": "a guess, made by putting other elements into another crystal's structure, and relaxing or resizing it with learned potentials"}, "values": {"net_doping_per_cm3": [1e+18, 1e+19, 1e+20, 1e+21], "seebeck_coefficient_microvolt_per_K": {"300 K": [-540, -343, -161, -48], "600 K": [-634, -436, -244, -89], "900 K": [-692, -494, -299, -129]}, "seebeck_coefficient_with_scattering_by_density_of_states_microvolt_per_K": {"300 K": [-486, -290, -115, -20], "600 K": [-575, -378, -187, -38], "900 K": [-627, -429, -235, -62]}, "conductivity_over_relaxation_time_1e18_per_ohm_m_s": {"300 K": [0.031, 0.3, 2.9, 23], "600 K": [0.027, 0.27, 2.6, 22], "900 K": [0.024, 0.24, 2.3, 19]}, "fermi_level_above_the_conduction_band_bottom_eV": {"300 K": [-0.1, -0.04, 0.04, 0.21], "600 K": [-0.25, -0.13, 0.0, 0.2], "900 K": [-0.44, -0.26, -0.07, 0.17]}, "conductivity_mass_in_electron_masses": {"300 K": [0.92, 0.93, 0.96, 1.2], "600 K": [1.0, 1.0, 1.1, 1.3], "900 K": [1.2, 1.2, 1.2, 1.5]}, "seebeck_mass_in_electron_masses": {"300 K": [1.4, 1.4, 1.5, 1.6], "600 K": [1.5, 1.5, 1.5, 1.6], "900 K": [1.6, 1.6, 1.6, 1.6]}, "highest_power_factor_over_relaxation_time_1e10_W_per_m_K2_s": {"300 K": 7.7, "600 K": 20, "900 K": 32}, "doping_at_that_power_factor_per_cm3": {"300 K": 1e+20, "600 K": 4e+20, "900 K": 7e+20}, "seebeck_coefficient_at_that_power_factor_microvolt_per_K": {"300 K": -135, "600 K": -145, "900 K": -153}, "gap_of_these_bands_eV": 1.99}, "ground_state": {"method": "r²SCAN+U", "program": "dft", "energy_above_hull_meV_per_atom": 43, "magnetic_order": "none"}, "notes_on_the_results": {"notes": ["The bands are r²SCAN's, corrected by a fit to HSE06's own levels at 45 k-points. Near the edges the fit misses a point that is left out of it by about 12 meV, on average.", "The bands have a gap of 1.99 eV, against a gap of 1.00 eV in r²SCAN with spin–orbit coupling.", "Within 0.3 eV of their bottom, the conduction bands have minima at Γ (one valley, shared by 2 bands). Near the valence band's top the fit misses one of HSE06's own levels by 36 meV."]}, "run_times": {"this_property": ["r²SCAN single point, 2 runs (22 atoms): 8 s (4×4×4 k-mesh) and 9 s (6×6×6 k-mesh) on 4 vCPUs (AMD EPYC).", "r²SCAN single point with band energies, 2 runs (22 atoms, 4×4×4 k-mesh): 8 s (bands at 5 k-points) and 11 s (bands at 20 k-points) on 4 vCPUs (AMD EPYC).", "r²SCAN+SOC single point with band energies, 6 runs (22 atoms, 4×4×4 k-mesh): from 12 s (bands at 7 k-points) to 29 s (bands at 58 k-points) on 16 vCPUs (AMD EPYC), summing to 97 s.", "Gaussian-process model of a hybrid's correction to the bands, 4 runs: 1 to 3 s each on 4 vCPUs (AMD EPYC), summing to 8 s.", "HSE06+SOC single point with band energies, 4 runs (22 atoms, 16 k-points, light settings): from 1.7 min to 2.1 min (both of those: bands at 12 k-points) on 16 vCPUs (AMD EPYC), summing to 7.8 min.", "BoltzTraP2, band interpolation and Boltzmann transport (22 atoms, 13 bands, 67 irreducible k-points): 8 s on 4 vCPUs (AMD EPYC).", "BoltzTraP2, band interpolation and search for valleys (22 atoms, 13 bands, 67 irreducible k-points): 3 s on 4 vCPUs (AMD EPYC).", "Together these used 2.6 vCPU-hours."]}}